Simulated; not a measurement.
{"formula": "Ba3AlAs3", "space_group": "Cmce", "property": "relaxed structure and formation energy", "method": {"name": "r²SCAN+rVV10", "program": "dft", "known_error": "On compounds with a large volume per atom in our tests, it missed measured formation enthalpies by 0.06 eV per atom and volumes by 1.7% on average. Its competing phases and elements may have used any of our builds. Put on one zero, their energies agreed within 0.13 meV per atom in nine of ten, but about one magnetic run in fifty ended in another state."}, "notes": ["A learned potential took the relaxation's first steps, and DFT finished it. No distortion of lower symmetry was looked for, except any that an order of spins or orbitals brings, so the crystal may be unstable against one.", "The hull is built from a list of measured and predicted phases of these elements, in the same method. Most of those were relaxed by a learned potential and then loosely by DFT, which in a few left the potential's cell as it was.", "A label such as Ba1 counts that element's sites, in the structure's order.", "The formation energy is relative to bcc Ba, fcc Al and grey As."], "caution": "Some of these results are doubtful; see the notes after them.", "values": {"formation_energy_eV_per_atom": -1.289, "energy_above_hull_meV_per_atom": 0, "cohesive_energy_eV_per_atom": 4.09, "band_gap_eV": 0.9, "gap_is_direct": false, "least_direct_gap_eV": 0.95, "density_g_per_cm3": 4.86, "volume_Å3_per_atom": 32.41, "magnetic_order": "none", "dimensions_of_bonding": 3, "is_polar": false, "nearest_neighbours_Å": {"Al–As": 2.5, "Ba–As": 3.28, "Ba–Al": 3.32}, "neighbours": {"Ba1": "6 As at 3.28 to 3.77 Å and 2 Al at 3.48 Å [BaAs₆ octahedron, uneven bonds, angles 63 to 108°]", "Ba2": "1 Al at 3.32 Å and 6 As at 3.34 to 3.60 Å [BaAs₆ octahedron, angles 71 to 101°]", "Al": "4 As (2 at 2.50 and 2 at 2.51 Å), 1 Al at 3.28 Å and 2 Ba at 3.32 Å [AlAs₄ tetrahedron, angles 98 to 114°]", "As1": "2 Al at 2.50 Å (82° apart) and 6 Ba at 3.28 to 3.77 Å", "As2": "1 Al at 2.51 Å and 6 Ba at 3.29 to 3.49 Å"}, "lowest_mixture_of_other_formulas": [{"formula": "Ba3Al2As4", "space_group": "Pnma", "share_of_atoms": 0.643, "formation_energy_eV_per_atom": -1.187, "structure_is_from": "the Materials Project"}, {"formula": "Ba3As2", "space_group": "I-42d", "share_of_atoms": 0.357, "formation_energy_eV_per_atom": -1.353, "structure_is_by_analogy": true}], "energy_above_that_mixture_meV_per_atom": -43}, "measured": ["Measured at 200 K: a = 19.854 Å, b = 6.864 Å and c = 13.285 Å (Stoyko et al., Crystals, 2015; COD 1540502). The relaxed volume is 0.2% larger. In the measured cell, the relaxed fractional coordinates put every atom within 0.02 Å of its measured place.", "Measured: density 4.87 g/cm³ (orthorhombic, 200 K, from X-ray cell).", "Measured: volume 32.33 Å³/atom (200 K, diffraction)."], "structure": {"cell": {"a": 19.843, "b": 6.876, "c": 13.301}, "sites": [["Ba", "8f", 0, 0.1682, 0.1538], ["Ba", "16g", 0.1756, 0.1862, 0.87], ["Al", "8d", 0.4173, 0, 0], ["As", "8f", 0, 0.2043, 0.4046], ["As", "16g", 0.1564, 0.19, 0.6181]], "relaxed_in": "r²SCAN+rVV10", "before_relaxation": {"source": "a measured one from the Crystallography Open Database", "space_group": "Cmce", "cell": {"a": 19.854, "b": 6.864, "c": 13.285}, "sites": [["Ba", "8f", 0, 0.1702, 0.1532], ["Ba", "16g", 0.1756, 0.1868, 0.8699], ["Al", "8d", 0.4171, 0, 0], ["As", "8f", 0, 0.2032, 0.4039], ["As", "16g", 0.1565, 0.1909, 0.618]]}}, "notes_on_the_results": {"notes": ["Through its 6 As, Ba1 shares faces with 2 Al, edges with 12 Ba, and corners with 6 Ba (Ba–As–Ba 154 to 169°) and 4 Al. Through its 6 As, Ba2 shares a face with 1 Al, edges with 12 Ba, and corners with 6 Ba (Ba–As–Ba 152 to 166°) and 4 Al. Through its 4 As, Al shares faces with 4 Ba, an edge with 1 Al, and corners with 12 Ba.", "Learned potentials relaxed some other structures of this formula and put them higher, and DFT didn't calculate them, so one may still be lower. The nearest is in space group Pnma, and is estimated to lie about 40 meV per atom higher.", "The relaxed crystal is itself among the listed phases, one from the Materials Project, and the Materials Project or the COD lists a sample in its space group.", "No moments survive from a start with parallel spins.", "The band gap is indirect, from the zone-boundary point k = (1, 0, 0) to Γ. The least direct gap lies at Γ. Here k is in the reciprocal axes of the conventional cell.", "At its size, the gap in r²SCAN+rVV10 is typically 20 to 40% too narrow, by our tests, and can be under half the real one."]}, "run_times": {"relaxation_and_ground_state": ["r²SCAN+rVV10 single point, 2 runs (28 atoms): 14 s (48 k-points) and 23 s (12 k-points, spin-polarised) on 16 vCPUs.", "r²SCAN+rVV10 relaxation (28 atoms, 24 k-points, 5 steps): 21 s on 16 vCPUs (AMD EPYC).", "r²SCAN+rVV10 single point with band energies, 2 runs (28 atoms, 45 k-points): 15 s (bands at 8 k-points) and 32 s (bands at 49 k-points) on 16 vCPUs (AMD EPYC).", "Together these used 28 vCPU-minutes."]}}